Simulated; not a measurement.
{"formula": "La2AgP2O", "space_group": "C2/m", "property": "point defect", "of": {"defect": "Cl on O's site"}, "method": {"name": "HSE06 supercell at one k-point, with the atoms held where r²SCAN left them after a search in PBEsol, and corrected for its size", "program": "VASP 6.6.1, with our DFT code for the band gap and the permittivities, and pydefect 0.10.1 for the correction"}, "notes": ["Only the nearest neighbours are listed, so longer bonds may be left out.", "A shallow level's depth isn't the hybrid's own, since the model takes its mass and permittivity from the study in r²SCAN.", "The remaining notes are on the crystal's structure and ground state.", "r²SCAN puts Cu's and Ag's filled d levels too high, so such a compound's gap is typically 0.6 to 1.1 eV too narrow, and can close."], "caution": "Some of these results are doubtful; see the notes after them.", "values": {"host_band_gap_eV": 0.58, "stable_charges": [1, 0], "further_charges_may_be_stable": true, "transition_levels": [{"charges": "+1/0", "above_valence_band_eV": 0.58, "below_conduction_band_eV": 0.0, "kind": "shallow donor"}]}, "structure": {"cell": {"a": 15.312, "b": 4.34, "c": 10.157, "beta": 131.01}, "sites": [["La", "4i", 0.1339, 0, 0.3119], ["La", "4i", 0.1726, 0, 0.7307], ["Ag", "4i", 0.4109, 0, 0.1223], ["P", "4i", 0.1517, 0, 0.0312], ["P", "4i", 0.454, 0, 0.55], ["O", "4i", 0.278, 0, 0.6286]], "relaxed_in": "r²SCAN", "starting_structure": "a calculated one, made by putting other elements into a structure from the Materials Project or the Crystallography Open Database and relaxing it with the learned potential PET-OMat"}, "ground_state": {"method": "r²SCAN", "program": "our DFT code", "energy_above_hull_meV_per_atom": 6, "magnetic_order": "none"}, "notes_on_the_results": {"notes": ["Charges from +1 to −1 were calculated, in a supercell of 48 atoms whose images lie 10.0 Å apart. There, at one mean-value k-point, away from Γ, VASP relaxed ten defect structures with PBEsol, and then, with r²SCAN, the best at each charge that the defect held. A relaxation stops, often at its first step in the second functional, once it is predicted to gain under 4 meV more in the first or 8 meV in the second, and that gain is counted. One that runs out of steps may have up to 50 meV left. The size correction (after Kumagai and Oba) uses a static permittivity of 23 to 30 by axis, from our DFT code's perturbation theory with r²SCAN. That functional gives this crystal a direct gap of only 0.41 eV, so the permittivity is a rough one, from a coarse k-mesh that avoids the points of high symmetry.", "VASP then ran HSE06 on two of the defect's structures and on the perfect cell, with the atoms held. Those are the states that were stable in r²SCAN or might become so, and the hybrid hasn't tested any other charge. The valence-band top is the perfect cell's highest level, moved by r²SCAN's step from its k-point to the true top, and the gap of 0.6 eV is HSE06's by our DFT code.", "As the Fermi level rises through the gap, the defect's charge goes from +1 to 0. (+1/0) is shallow: no deeper state of its electron was found, and a hydrogen-like model with a calculated band mass of 0.41 free-electron masses binds it by under 0.01 eV. No negative state was found to be stable in the gap.", "Counting from the valence-band top, the study from r²SCAN's energies, in the same gap, has (+1/0) shallow, under 0.01 eV from the conduction-band bottom by a hydrogen-like model.", "At a charge of +1, it has 4 La at 2.71 to 2.87 Å, 2 O at 3.20 Å and 1 P at 3.21 Å, where O had 4 La at 2.42 Å, 2 O at 3.05 Å and 1 P at 3.27 Å, and lies 0.3 Å off the site.", "In HSE06 some of the charge is in a band at a charge of 0, so that state is left out.", "Much of the conduction-band bottom lies on La, whose 4f levels r²SCAN misplaces, so the defect's levels are less sure than usual. At a charge of −1 the extra electrons spread widely from each of the search's usual starting structures that settled in PBEsol, whose conduction band lies too low. So four distorted starting structures were relaxed again at a k-point where that band lies 0.07 eV higher. None gave a settled structure with those electrons localised in the gap. A DX centre isn't ruled out.", "These further numbers aren't settled. A state at a charge of 0 isn't counted, since some of the charge is in a band. If it is counted, then by HSE06's own states, at +1 and 0, (+1/0) lies 0.22 eV inside the conduction band. The energy of so spread an electron depends on the cell. At its one k-point, the perfect crystal's lowest empty level lies 0.50 eV above the conduction-band bottom, and the electron gains up to 0.13 eV by exchange with itself."], "on_the_method": {"known_error": "Twenty donors' levels were 0.13 eV from measured ones on average, but the eight deeper than 0.1 eV were 0.3 off and the worst 1.2."}}, "run_times": {"this_property": ["Our DFT code, r²SCAN single point (12 atoms, 40 k-points): 7 s on 4 vCPUs (Intel Xeon).", "Our DFT code, HSE06 single point with band energies (12 atoms, 72 k-points, bands at 3 k-points): 4.6 min on 16 vCPUs (Intel Xeon).", "Our DFT code, HSE06 single point (12 atoms, 72 k-points): 2.4 min on 16 vCPUs (Intel Xeon).", "Our DFT code, r²SCAN single point with band energies (12 atoms, 81 k-points, bands at 4 k-points): 13 s on 4 vCPUs (Intel Xeon).", "Our DFT code, r²SCAN DFPT permittivity and Born charges with their ground state (12 atoms, 45 k-points): 2.1 min on 16 vCPUs (Intel Xeon).", "Our DFT code, r²SCAN DFPT Γ-point phonons with their ground state (12 atoms, 45 k-points): 9.3 min on 16 vCPUs (Intel Xeon).", "pydefect, finite-size charge corrections, 11 runs: 2 to 3 s each on 4 vCPUs, summing to 28 s.", "Its runs, timed or not, include those on the perfect crystal, and the semilocal search for the defect's structures."]}}